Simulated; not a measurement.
{"formula": "CeMgPd", "space_group": "P-62m", "property": "electric field gradients and quadrupole couplings", "method": {"name": "r²SCAN", "program": "our DFT code", "known_error": "In our tests on 74 crystals, none a known magnet or with a U, 83 quadrupole couplings lay typically 10% from the measured ones, but small ones can be far off, and in four salts with nearly degenerate d orbitals Fe's Mössbauer splittings were mostly 1.6 to 3 times too large."}, "notes": ["The gradients are for atoms at rest. Vzz is the tensor's principal value of largest size. A coupling is the size of eQVzz/h, for the isotope's tabulated quadrupole moment Q (Stone, IAEA, INDC(NDS)-0833, 2021). A site's number counts its element's sites in the structure's order.", "Spin–orbit coupling is left out, which can move the gradients at and beside Ce. In our tests it moved some heavy elements' by next to nothing, and Bi's in Bi₂Se₃ by over half.", "The gradients are those of the magnetic state, whose order, uneven filling of the orbitals or slight distortion can give a site a gradient or an asymmetry that the structure's symmetry forbids. Where it makes a site's atoms differ, the largest is given. An NQR line leaves out the hyperfine field of that order, which would split it.", "The remaining notes are on the crystal's structure and ground state.", "r²SCAN leaves the 4f electron of trivalent Ce at the Fermi level, which can make an insulator a metal. A partly filled 4f shell has several states in r²SCAN, and a calculation can end in one that is up to 0.1 eV per atom above the lowest.", "r²SCAN can give a metal moments that are too large, or that the real one lacks, and can choose the wrong order."], "caution": "Some of these results are doubtful; see the notes after them.", "values": {"sites": {"Ce": {"Vzz_1e21_V_per_m2": null}, "Mg": {"Vzz_1e21_V_per_m2": 0.55, "asymmetry": 0.41, "Vzz_axis": "at right angles to c", "isotope": "25Mg", "quadrupole_coupling_size_MHz": 2.64, "highest_NQR_line_MHz": 0.768}, "Pd1": {"Vzz_1e21_V_per_m2": 2.95, "asymmetry": 0.0, "isotope": "105Pd", "quadrupole_coupling_size_MHz": 47.0, "highest_NQR_line_MHz": 14.1}, "Pd2": {"Vzz_1e21_V_per_m2": 10.9, "asymmetry": 0.0, "isotope": "105Pd", "quadrupole_coupling_size_MHz": 174, "highest_NQR_line_MHz": 52.2}}}, "structure": {"cell": {"a": 7.712, "c": 4.069}, "sites": [["Ce", "3f", 0.4179, 0, 0], ["Mg", "3g", 0.7646, 0, 0.5], ["Pd", "1a", 0, 0, 0], ["Pd", "2d", "1/3", "2/3", 0.5]], "relaxed_in": "r²SCAN", "starting_structure": "a measured one from the Crystallography Open Database"}, "ground_state": {"method": "r²SCAN", "program": "our DFT code", "energy_above_hull_meV_per_atom": 0, "magnetic_order": "ferromagnetic", "kind_of_order_is_decided_in_this_method": false}, "notes_on_the_results": {"notes": ["In 10²¹ V/m², Vzz comes out as +1.52 (asymmetry 0.46) at Ce. That isn't given as a value, since the f shell may be partly filled, and this calculation can't be relied on for which of its orbitals are filled.", "The gradient at Pd1 and Pd2 is what is left of large parts that cancel. In our repeats of gradients over 0.3 × 10²¹ V/m² that passed our other checks, our DFT code's and VASP's sizes differed by over a quarter at 3 of 36 sites of Pd and 12 of 55 of Pt.", "At Pd1 and Pd2, a coarser mesh of k-points may change the gradient by up to a quarter, or by 0.04 × 10²¹ V/m² where it is small.", "The remaining notes are on the crystal's structure and ground state.", "The magnetic order is undecided, since the runs disagree on how the lowest states rank.", "The magnetic order is in doubt, since the runs that ranked the orders may have filled the orbitals differently.", "An earlier run with moments ended about 33 meV per atom below the ground state that is given, in a state of the electrons that the final runs didn't find again. So the crystal's energy is probably too high by about that, and the differences between its magnetic orders are in doubt."]}, "run_times": {"this_property": ["Our DFT code, r²SCAN single point with electric field gradients, 2 runs (9 atoms, spin-polarised): 3.0 min (1,296 k-points) and 6.6 min (2,420 k-points) on 16 vCPUs (AMD EPYC)."]}}